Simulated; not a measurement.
{"material": "amorphous As₁₆In₈Te₇₆", "family": "selector and phase-change alloys", "design": {"base": "Te", "second": "In", "second_percent": 8, "third": "As", "third_percent": 16, "fourth": null, "fourth_percent": 0}, "nominal_atomic_percent": {"As": 16.0, "In": 8.0, "Te": 76.0}, "method": "One cell of this glass. A learned potential (a NEP) made a melt of about 100 atoms at 1400 K. The DFT code then cooled it on r²SCAN+rVV10's own forces, from 1200 to 300 K at 14 K/ps under 0.3 GPa, at Γ, with large-core PAW datasets, a cutoff of 300 eV, a smearing of 0.15 eV, steps of 12 fs and a loose convergence of the electrons. It then relaxed the atoms and the volume at 0 K, with its usual datasets. One cell's values scatter about the glass's. The load was chosen to bring six trial glasses near their measured densities when a learned potential cooled them. So fast a quench leaves more disorder than a real glass has, and the composition may really crystallise or unmix. The DFT code calculated the cells in r²SCAN+rVV10 at Γ, without spin. A cell counts as relaxed if no force is over 0.15 eV/Å. A learned potential proposes how the ions follow a strain or a field, and directions in which it slides are pinned. That can leave one cell's modulus a fifth too high. The moduli are Voigt's averages, an upper bound. Neighbours are counted within 0.4 Å of the sum of their covalent radii but not across four-membered rings, and their means are over the atoms. The mean bond length averages each kind of bond's median. The formation energy is from the elements' crystals, in the same build and at the same cutoff but on their own k-meshes, with no correction. The electrons' responses are plain r²SCAN's. ε∞ and the Born charges are by perturbation theory, on a shifted 2×2×2 mesh. The spectrum is the DFT code's, of independent electrons on a 2×2×2 mesh, with the empty bands raised by HSE06's shift. Tauc's line is fitted where α is 100,000 to 400,000 per cm. The index is at 1550 nm, from that spectrum alone. The index leaves out the defects' absorption, below the Tauc gap or under 0.25 eV in r²SCAN. From that cut up to the foot of the range of Tauc's fit, or to 0.2 eV above the cut if that is higher, ε₂ is capped by a curve of Tauc's form, (1 − cut/E)², which is scaled to meet the spectrum there, so that ε₂ falls to zero with no step. That shape is a choice. The cut, and the share of ε₂ that the cap keeps, are the whole glass's. A nearly gapless cell's index can be a fifth from the others'. In plain r²SCAN this cell's gap is 0.89 eV at Γ, but 0.69 eV on the spectrum's mesh, so a gap at Γ overstates its band gap.", "check_against_measurements": "None of these values has been checked against measurements.", "atoms_in_the_cell": {"As": 16, "In": 8, "Te": 76}, "density_g_per_cm3": 5.366, "youngs_modulus_gpa": null, "mean_coordination": 2.52, "mean_bond_length_angstrom": 2.766, "formation_energy_ev_per_atom": 0.026, "static_dielectric_constant": 25.1, "refractive_index": 3.868, "tauc_gap_ev": 0.875, "bulk_modulus_gpa": null, "shear_modulus_gpa": null, "electronic_dielectric_constant": 13.349, "hse06_gap_between_levels_at_gamma_ev": 1.192, "failures": [], "structure_relaxed_by_dft": {"cubic_cell_side_angstrom": 15.406, "positions_angstrom": {"As": [[0.667, 0.595, 3.297], [8.966, 3.383, 10.995], [9.545, 5.349, 14.541], [0.017, 2.969, 6.482], [15.069, 10.814, 1.623], [13.269, 10.062, 0.086], [14.06, 9.166, 11.376], [2.056, 9.794, 11.655], [15.388, 0.646, 11.718], [3.571, 6.847, 5.776], [6.665, 6.331, 12.404], [9.276, 7.129, 4.231], [7.623, 3.856, 2.636], [13.105, 2.122, 6.562], [1.488, 6.291, 12.863], [1.688, 7.53, 10.729]], "In": [[1.647, 9.815, 4.738], [4.482, 11.964, 5.502], [10.228, 10.501, 7.395], [7.722, 1.531, 5.873], [10.249, 15.228, 7.872], [8.206, 13.097, 10.525], [15.132, 13.462, 3.1], [8.144, 13.81, 14.457]], "Te": [[8.03, 0.061, 1.255], [1.302, 14.29, 13.204], [15.204, 14.574, 8.468], [6.312, 13.93, 8.53], [11.566, 8.013, 3.354], [12.264, 11.402, 5.532], [0.521, 12.272, 5.61], [5.547, 0.25, 4.597], [3.858, 3.406, 3.857], [12.414, 13.711, 2.347], [2.706, 14.112, 5.434], [10.904, 4.22, 12.562], [12.922, 15.345, 0.093], [2.777, 6.52, 1.147], [1.7, 1.718, 8.086], [1.808, 11.041, 0.112], [13.734, 1.591, 2.534], [8.049, 9.086, 9.513], [1.863, 0.125, 0.985], [10.296, 4.877, 5.197], [12.117, 1.837, 9.049], [5.522, 12.923, 13.722], [14.899, 8.099, 14.77], [9.124, 15.186, 12.232], [10.672, 12.719, 9.181], [3.671, 7.16, 14.004], [7.326, 4.269, 5.262], [7.293, 4.183, 13.948], [14.03, 9.796, 8.827], [4.468, 3.46, 11.736], [9.454, 2.15, 15.401], [13.956, 11.753, 13.607], [13.546, 14.365, 10.791], [7.388, 10.592, 1.133], [13.095, 6.274, 13.793], [10.541, 10.791, 3.49], [10.14, 0.349, 5.167], [13.515, 14.946, 6.306], [12.981, 5.349, 4.07], [14.691, 6.853, 5.803], [7.03, 13.216, 5.124], [10.313, 3.977, 8.766], [4.529, 11.3, 8.239], [4.077, 2.943, 7.08], [7.782, 6.395, 2.11], [0.943, 2.975, 14.969], [9.634, 11.548, 15.131], [10.459, 7.739, 10.782], [8.68, 7.658, 13.439], [7.739, 1.054, 8.69], [6.079, 9.258, 7.265], [6.446, 12.885, 2.314], [13.841, 6.512, 11.144], [4.448, 1.601, 13.8], [14.632, 5.026, 7.902], [1.842, 5.238, 4.565], [10.193, 3.22, 2.491], [8.182, 10.211, 5.359], [7.012, 10.762, 11.492], [2.587, 12.939, 2.007], [4.179, 9.943, 3.662], [2.627, 13.583, 10.925], [4.135, 8.477, 10.758], [14.02, 2.19, 13.292], [5.223, 15.048, 11.977], [1.845, 4.066, 11.343], [3.621, 3.885, 1.025], [11.688, 9.919, 12.135], [7.557, 5.39, 10.087], [4.34, 5.515, 7.954], [1.819, 8.298, 7.104], [11.763, 13.578, 13.405], [14.715, 4.033, 1.541], [11.626, 8.105, 8.165], [15.361, 8.548, 2.935], [1.145, 11.303, 9.698]]}}, "notes_on_the_results": {"why_null": "Values of youngs_modulus_gpa, bulk_modulus_gpa and shear_modulus_gpa that aren't known to be sound are left out."}, "run_times": ["melt and quench on a learned NEP in LAMMPS, and an anneal on PET-MAD-S 1.6, of which only 4 hot melts are used here, 6 runs (100 atoms): 599 to 1,114 s each on 4 vCPUs (AMD EPYC, Intel Xeon).", "r²SCAN+rVV10 dynamics in the DFT code, for one of a quench's four stages, 16 runs (100 atoms): 165 to 229 s each on one H100.", "r²SCAN+rVV10 relaxation, 4 runs (100 atoms): 120 to 371 s each on 8 vCPUs (AMD EPYC).", "r²SCAN optical spectrum and HSE06 levels in the DFT code, 4 runs (100 atoms): 167 to 209 s each on 16 vCPUs (AMD EPYC).", "r²SCAN+rVV10 elastic constants in the DFT code, with the ions' moves proposed by the learned potential PET-MAD-S 1.6, 4 runs (100 atoms): 201 to 324 s each on 16 vCPUs (AMD EPYC, Intel Xeon).", "r²SCAN response to a field in the DFT code, 4 runs (100 atoms): 25 to 31 s each on one H100.", "r²SCAN+rVV10 force constants in the DFT code, along moves proposed by the learned potential PET-MAD-S 1.6, 4 runs (100 atoms): 152 to 188 s each on 16 vCPUs (AMD EPYC, Intel Xeon)."]}